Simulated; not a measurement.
{"formula": "Sc2SiO5", "space_group": "I4_1/amd", "property": "orbital make-up of the electronic states", "method": {"name": "r²SCAN, with Löwdin's projections of the states", "program": "our DFT code", "known_error": "In our tests on 61 crystals, our DFT code and VASP agreed within 0.05 eV on a centre and 1 point on a share nine times in ten, but another choice of orbitals often changes a share by 10 to 60% of itself, and typically moves a centre by 0.1 eV, or by 0.3 for an early metal's d and 0.7 for a metal's p."}, "notes": ["Our DFT code projects the states on free atoms' orbitals, made orthogonal by Löwdin's method, and our own script averages over energy, so counts and shares are approximate.", "A shell's centre is the mean energy of the middle 80% of its filled states, over all its element's atoms, and its marks are the means around their 10% and 90% points. Its count includes its share of the bonds, so a formally empty shell has one too.", "What a shell has below the lowest energy that is counted, as in the 2s bands of N, O and F, is left out, so its count can be short.", "Energies are from the valence-band top, and states are counted down to −12 eV. A shell may have gaps between its marks, so its centre is a mean and needn't be a level. Weight in a distant band can pull a mark far out, and the centre too.", "The shares of the highest filled and the lowest empty state are means over any states that are degenerate with them. Those within 0.3 eV can differ, since a flatter band nearby can outweigh that state.", "The rest of the states lies in shells that aren't named, such as most elements' outer s, or in no orbital, as between the atoms. Most metals' empty p shells aren't projected on, so their neighbours' counts and shares take in part of that weight.", "The d shell of Sc is wide enough to take in part of the neighbours' states, so its weight in the filled states can be too high.", "The remaining notes are on the crystal's structure and ground state.", "The gap in r²SCAN is typically 20 to 30% too narrow, by our tests."], "values": {"filled_shells": {"Sc 3d": {"electrons_per_atom": 1.1, "centre_eV": -2.61, "lower_mark_eV": -4.8, "upper_mark_eV": -1.0}, "Si 3p": {"electrons_per_atom": 0.9, "centre_eV": -3.81, "lower_mark_eV": -4.6, "upper_mark_eV": -1.8}, "O 2p": {"electrons_per_atom": 5.1, "centre_eV": -2.13, "lower_mark_eV": -4.7, "upper_mark_eV": -0.5}}, "shares_within_0.3_eV_of_the_valence_band_top_percent": {"O 2p": 97, "Sc 3d": 1, "the rest": 1}, "shares_within_0.3_eV_of_the_conduction_band_bottom_percent": {"Sc 3d": 89, "O 2p": 3, "the rest": 8}, "shares_of_the_highest_filled_state_percent": {"O 2p": 98, "the rest": 1}, "shares_of_the_lowest_empty_state_percent": {"Sc 3d": 90, "O 2p": 1, "the rest": 9}}, "structure": {"origin_choice": 2, "cell": {"a": 5.586, "c": 12.716}, "sites": [["Sc", "8c", 0, 0, 0], ["Si", "4b", 0, 0.25, 0.375], ["O", "4a", 0, 0.75, 0.125], ["O", "16h", 0, 0.0025, 0.3062]], "relaxed_in": "r²SCAN", "starting_structure": "a calculated one from the Alexandria database"}, "ground_state": {"method": "r²SCAN", "program": "our DFT code", "energy_above_hull_meV_per_atom": 65, "magnetic_order": "none"}, "notes_on_the_results": {"notes": ["The remaining notes are on the crystal's structure and ground state.", "Another structure of this formula, one from the Materials Project in space group C2/c, lies 49 meV per atom below the crystal."]}, "run_times": {"this_property": ["Our DFT code, r²SCAN single point with density of states (16 atoms, 5×5×5 k-mesh, 11×11×11 k-mesh for the density of states): 10 s on 16 vCPUs (AMD EPYC)."]}}